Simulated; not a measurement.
{"material": "amorphous Sb₅Se₉₀Te₅", "family": "selector and phase-change alloys", "design": {"base": "Se", "second": "Te", "second_percent": 5, "third": "Sb", "third_percent": 5, "fourth": null, "fourth_percent": 0}, "nominal_atomic_percent": {"Sb": 5.0, "Se": 90.0, "Te": 5.0}, "method": "One cell of this glass, which learned potentials quenched from the melt and DFT then relaxed. One cell's values scatter about the glass's. The melts were cooled under a load, which was chosen to bring six trial glasses near their measured densities. So fast a quench leaves more disorder than a real glass has, and the composition may really crystallise or unmix. VASP then calculated the cells in r²SCAN+rVV10 at one k-point, without spin. A cell counts as relaxed if no force is over 0.15 eV/Å. A learned potential proposes how the ions follow a strain or a field, and directions in which it slides are pinned. That can leave one cell's modulus a fifth too high. The moduli are Voigt's averages, an upper bound. Neighbours are counted within 0.4 Å of the sum of their covalent radii but not across four-membered rings, and their means are over the atoms. The mean bond length averages each kind of bond's median. The formation energy is from the elements' crystals and molecules, whose runs had their own cutoff and k-meshes, with no correction. The electrons' responses are plain r²SCAN's. The spectrum is of independent electrons on a finer mesh, with the empty bands raised by HSE06's shift. Tauc's line is fitted where α is 100,000 to 400,000 per cm. The index is at 1550 nm, from that spectrum alone. The index leaves out the defects' absorption, below the Tauc gap or under 0.25 eV in r²SCAN. A nearly gapless cell's index can be a fifth from the others'.", "check_against_measurements": {"summary": "Against measurements on chalcogenide films and glasses, this method's mean error, and its root-mean-square error in a change, were: density 3% low and 4% (32 cases, and 1 with no value); Young's modulus 14% low and 20% (32 cases); index 7% high and 11% (18 cases); dielectric constant κ 4% high and 24% (8 cases, and 2 with no value); Tauc gap 22% low and 29% (27 cases). Over amorphous materials of all sorts, they were 1% high and 2% for 50 bond lengths, and 1% high and 13% for 53 coordination numbers. Between like materials the Tauc gap did no better than predicting no change. There were too few cases to judge dielectric constant κ. No formation energy or thermal conductivity was compared.", "properties": {"density": {"bar": "met", "least_change_taken_as_resolved": "10%"}, "Young's modulus": {"bar": "missed, with an error in a change of 20%, against a bar of 13% and 44% for predicting no change", "least_change_taken_as_resolved": "22%"}, "refractive index": {"bar": "missed, with an error in a change of 11%, against a bar of 3.5% and 22% for predicting no change", "least_change_taken_as_resolved": "13%"}, "mean bond length": {"bar": "missed, with an error in a change of 2.7% among films, against a bar of 2% and 22% for predicting no change", "least_change_taken_as_resolved": "4%"}, "mean coordination number": {"bar": "missed, with an error in a change of 13% (15% among films), against a bar of 10% and 69% for predicting no change", "least_change_taken_as_resolved": "17%"}}, "failed": {"Tauc gap, between like materials": "an error in a change of 29%, against a bar of 9% and 24% for predicting no change"}}, "atoms_in_the_cell": {"Sb": 4, "Se": 88, "Te": 5}, "density_g_per_cm3": 4.423, "youngs_modulus_gpa": 13.176, "mean_coordination": 2.041, "mean_bond_length_angstrom": 2.413, "formation_energy_ev_per_atom": 0.068, "bulk_modulus_gpa": 11.601, "shear_modulus_gpa": 5.026, "failures": [], "structure_from_the_learned_potential": {"cubic_cell_side_angstrom": 14.45, "positions_angstrom": {"Sb": [[9.677, 13.112, 0.963], [12.195, 14.025, 7.493], [4.466, 2.881, 6.163], [14.252, 11.452, 9.742]], "Se": [[11.189, 8.898, 4.901], [9.838, 9.739, 13.538], [3.939, 2.302, 11.93], [4.562, 12.929, 1.264], [0.501, 6.223, 5.37], [3.801, 14.07, 9.095], [14.215, 12.453, 4.37], [2.431, 10.682, 13.734], [9.682, 3.135, 4.173], [1.997, 2.503, 6.921], [1.901, 0.987, 3.897], [2.675, 11.539, 1.524], [12.213, 4.8, 0.398], [7.199, 13.391, 10.224], [5.908, 12.787, 12.03], [9.08, 9.357, 1.294], [11.009, 12.867, 3.172], [6.973, 0.781, 6.621], [3.321, 4.042, 13.541], [4.494, 7.522, 11.899], [7.574, 2.009, 1.643], [12.694, 3.045, 6.388], [3.98, 6.679, 1.388], [8.201, 11.255, 4.749], [1.868, 3.703, 8.964], [7.551, 5.663, 6.822], [2.976, 10.882, 8.094], [3.985, 5.121, 4.893], [10.984, 2.387, 7.803], [2.593, 6.246, 6.41], [1.03, 3.894, 13.792], [7.772, 11.308, 1.424], [0.051, 0.361, 0.513], [8.062, 1.085, 10.818], [5.08, 8.744, 4.307], [5.841, 7.172, 7.481], [10.462, 3.334, 11.868], [12.906, 11.543, 2.65], [12.218, 13.94, 11.964], [6.931, 5.567, 3.291], [1.992, 2.097, 10.722], [3.049, 10.541, 10.419], [0.447, 2.543, 1.193], [10.674, 5.104, 10.314], [2.773, 11.501, 4.613], [13.242, 11.784, 6.401], [12.81, 4.8, 9.45], [4.999, 3.735, 8.555], [9.071, 14.031, 6.95], [5.171, 11.011, 4.555], [13.69, 10.096, 11.91], [12.903, 1.351, 10.592], [5.237, 8.525, 1.821], [3.753, 0.633, 0.793], [8.547, 11.778, 7.088], [6.813, 0.806, 14.239], [5.91, 6.057, 10.716], [4.915, 12.239, 8.047], [0.237, 8.451, 4.629], [11.226, 11.572, 13.98], [11.744, 12.251, 9.393], [10.251, 5.424, 4.098], [12.753, 8.477, 1.126], [6.626, 5.017, 12.691], [8.828, 0.461, 12.966], [6.613, 9.321, 7.815], [9.215, 10.518, 10.159], [0.37, 11.751, 13.16], [11.595, 7.307, 6.637], [3.776, 1.867, 2.792], [11.409, 2.195, 2.955], [5.545, 4.787, 1.655], [6.315, 14.224, 4.656], [14.007, 6.465, 10.723], [8.115, 0.292, 3.203], [12.285, 0.503, 14.124], [0.98, 7.635, 9.305], [7.102, 9.522, 10.194], [10.722, 8.714, 10.226], [10.079, 4.403, 13.936], [7.83, 6.816, 13.594], [10.007, 7.521, 8.29], [12.873, 1.423, 4.729], [14.249, 0.464, 8.922], [7.35, 4.015, 8.505], [9.038, 6.02, 2.184], [12.96, 6.829, 13.942], [14.292, 9.352, 8.144]], "Te": [[2.719, 13.82, 5.723], [3.334, 13.013, 11.357], [6.205, 8.87, 13.191], [0.663, 8.683, 2.144], [8.656, 8.775, 4.621]]}}, "structure_relaxed_by_dft": {"cubic_cell_side_angstrom": 14.473, "positions_angstrom": {"Sb": [[9.733, 12.896, 1.104], [12.269, 13.502, 7.084], [4.462, 3.08, 6.145], [14.289, 11.25, 9.711]], "Se": [[11.255, 9.016, 5.171], [9.796, 9.436, 13.77], [3.649, 2.102, 11.764], [4.576, 12.899, 1.05], [0.434, 6.33, 5.531], [3.562, 14.09, 9.078], [14.318, 13.015, 3.787], [2.444, 10.654, 13.597], [10.045, 2.996, 4.062], [1.995, 2.573, 6.852], [2.106, 1.271, 3.801], [2.736, 11.475, 1.394], [12.272, 4.743, 0.372], [7.058, 13.45, 10.293], [5.726, 12.881, 12.107], [8.999, 9.271, 1.518], [10.918, 12.089, 3.304], [6.953, 0.898, 6.614], [3.265, 3.968, 13.291], [4.38, 7.619, 12.122], [7.802, 2.0, 1.703], [12.78, 3.395, 6.267], [4.048, 6.57, 1.587], [8.19, 11.391, 4.952], [1.695, 3.703, 8.912], [7.508, 5.951, 6.963], [2.937, 10.843, 8.024], [3.95, 5.402, 5.033], [11.112, 2.751, 7.733], [2.483, 6.294, 6.639], [0.983, 3.936, 13.623], [7.712, 11.269, 1.471], [0.166, 0.354, 0.204], [8.009, 1.045, 10.986], [4.935, 8.751, 4.527], [5.806, 7.477, 7.652], [10.351, 3.354, 11.949], [13.044, 11.737, 2.308], [12.146, 13.924, 11.839], [7.212, 5.704, 3.464], [1.654, 2.034, 10.597], [3.27, 10.443, 10.285], [0.524, 2.523, 0.981], [10.51, 5.192, 10.449], [2.75, 11.741, 4.361], [13.921, 11.92, 5.862], [12.578, 4.836, 9.441], [4.95, 3.857, 8.582], [9.076, 14.309, 7.016], [5.095, 11.049, 4.633], [13.666, 9.985, 11.913], [12.245, 1.081, 9.963], [5.163, 8.473, 2.069], [3.647, 0.552, 0.57], [8.567, 12.043, 7.283], [6.941, 0.798, 14.369], [5.847, 6.223, 10.879], [4.751, 12.389, 7.909], [0.409, 8.526, 4.642], [11.158, 11.355, 14.026], [11.932, 11.483, 8.705], [10.613, 5.29, 4.103], [12.838, 8.467, 1.282], [6.574, 5.135, 12.831], [8.899, 0.316, 13.031], [6.65, 9.581, 8.049], [9.201, 10.717, 10.497], [0.293, 11.621, 13.157], [11.55, 7.417, 6.932], [3.982, 1.83, 2.486], [11.764, 1.9, 3.007], [5.725, 4.734, 2.054], [6.402, 14.365, 4.562], [13.782, 6.496, 10.837], [8.33, 0.295, 3.283], [12.365, 0.474, 13.94], [1.065, 7.379, 9.613], [7.091, 9.74, 10.439], [10.647, 8.821, 10.541], [10.085, 4.366, 14.053], [7.718, 6.893, 13.856], [9.947, 7.703, 8.562], [13.252, 1.536, 4.956], [13.983, 0.312, 8.58], [7.283, 4.213, 8.559], [9.333, 6.079, 2.305], [12.928, 6.871, 14.052], [0.216, 9.085, 8.23]], "Te": [[2.934, 14.023, 5.527], [3.182, 12.888, 11.318], [6.1, 8.942, 13.427], [0.792, 8.428, 2.153], [8.734, 8.927, 4.833]]}}, "run_times": ["melt and quench on a learned NEP in LAMMPS, and an anneal on PET-MAD-S 1.6, 6 runs (97 to 102 atoms): 864 to 1,047 s each on 4 vCPUs (AMD EPYC).", "r²SCAN+rVV10 relaxation in VASP, 6 runs (97 to 102 atoms): 481 to 3,377 s each on 16 vCPUs (AMD EPYC, Intel Xeon).", "r²SCAN response to a field in VASP, 3 runs (97 to 102 atoms): 1,640 to 2,433 s each on 16 vCPUs (AMD EPYC, Intel Xeon).", "r²SCAN+rVV10 force constants in VASP, 2 runs (97 to 102 atoms): 324 to 562 s each on 16 vCPUs (AMD EPYC).", "r²SCAN+rVV10 elastic constants in VASP, 5 runs (97 to 102 atoms): 701 to 1,330 s each on 16 vCPUs (AMD EPYC, Intel Xeon).", "HSE06 levels in VASP, 4 runs (97 to 102 atoms): 132 to 1,273 s each on 16 vCPUs (AMD EPYC, Intel Xeon).", "r²SCAN optical spectrum in VASP, 4 runs (97 to 102 atoms): 319 to 632 s each on 16 vCPUs (AMD EPYC, Intel Xeon).", "r²SCAN response to a field in VASP, with no result: 83 s on 16 vCPUs (AMD EPYC).", "r²SCAN+rVV10 force constants in VASP, with no result: 538 s on 16 vCPUs (AMD EPYC).", "r²SCAN+rVV10 elastic constants in VASP, with no result: 323 s on 16 vCPUs (AMD EPYC)."]}